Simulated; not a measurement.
{"formula": "Yb2O3", "space_group": "Ia-3", "property": "band gap", "method": {"name": "HSE06, without phonons or spin–orbit coupling", "program": "dft", "known_error": "We have no test on such magnets, and in our tests on 44 magnetic insulators of 3d metals HSE06 missed the measured gap by 0.7 eV on average."}, "notes": ["The least direct gap is taken within one spin.", "Spin–orbit coupling, which is left out, splits a partly filled f shell, and may change this gap markedly.", "The remaining notes are on the crystal's structure and ground state.", "r²SCAN binds trivalent Yb too weakly, by about 0.6 eV for each Yb atom beyond its usual error, and divalent YbCl₂ by 0.4, in our tests against measurement. It also puts Yb's filled 4f levels too high, which narrows the gap of a compound of divalent Yb or closes it.", "r²SCAN can choose the wrong magnetic order, or give one to a crystal that really has none."], "caution": "The crystal's structure or ground state is in some doubt; see the notes after the results.", "structure": {"cell": {"a": 10.407}, "sites": [["Yb", "8a", 0, 0, 0], ["Yb", "24d", 0.2825, 0, 0.25], ["O", "48e", 0.098, 0.1402, 0.6307]], "relaxed_in": "r²SCAN", "starting_structure": "a measured one from the Crystallography Open Database"}, "values": {"band_gap_eV": 4.61, "gap_type": "between opposite spins", "valence_top_at": "Γ", "conduction_bottom_at": "Γ", "least_direct_gap_eV": 4.64, "least_direct_gap_at": "Γ", "band_gap_with_spin_orbit_eV": null}, "measured": ["The measured optical gap is 4.9 eV, at an unstated temperature, by optical measurements, taken here to be of the form with space group Ia-3 (quoted by Gillen et al., arXiv:1208.0503, 2012).", "A measured optical gap includes the effect of vibrations, which usually narrow it, by as much as 1 eV in the widest gaps. The exciton's binding lowers it too, and only some calculations include that. It can lie above a calculated one where the gap is indirect or forbidden, or where it is read from a Tauc plot, which depends on the kind of transition that is assumed.", "Measured: band gap 5.22 eV.", "Measured: band gap 4.8 eV.", "Measured: band gap 4.9 eV."], "ground_state": {"method": "r²SCAN", "program": "dft", "energy_above_hull_meV_per_atom": 0, "band_gap_eV": 0.61, "band_gap_with_spin_orbit_eV": 0.46, "magnetic_order": "ferrimagnetic", "kind_of_order_is_decided_in_this_method": false}, "notes_on_the_results": {"notes": ["The valence top is in the majority spin, and the conduction bottom in the other.", "HSE06 with spin–orbit coupling isn't set up here for magnets. The change that the coupling makes in r²SCAN would leave a gap of 4.46 eV, but what it does to this partly filled shell there needn't hold in HSE06.", "The remaining notes are on the crystal's structure and ground state.", "Only estimates put some other structures of this formula higher, so one may still be lower. They rest partly on a stored DFT result in the DFT code's r²SCAN+rVV10, shifted by a fit to the scale of the DFT code's r²SCAN, and partly on a structure that a learned potential relaxed, and DFT didn't.", "The magnetic order is undecided, since the lowest states are too close to rank with confidence.", "The gap depends on the order: in r²SCAN and on the same k-points, another state, with opposed spins and no net moment, has a gap that is 0.11 eV wider.", "The ground state's band edges weren't searched for again with spin–orbit coupling, so its gap with that may be too wide."]}, "run_times": {"this_property": ["HSE06 single point with band energies (40 atoms, 2×2×2 k-mesh, bands at 1 k-point, spin-polarised): 9.7 min on 32 vCPUs (AMD EPYC)."]}}